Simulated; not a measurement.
{"formula": "C2H7N4SBr", "space_group": "P-1", "property": "electric field gradients and quadrupole couplings", "method": {"name": "r²SCAN+rVV10", "program": "dft", "known_error": "In our tests on 74 crystals, 83 quadrupole couplings of various elements lay typically 10% from the measured ones, and within 25% four times in five, though small ones can be far off."}, "notes": ["The gradients are for atoms at rest. Vzz is the tensor's principal value of largest size. A coupling is the size of eQVzz/h, for the isotope's tabulated quadrupole moment Q (Stone, IAEA, INDC(NDS)-0833, 2021). A site's number counts its element's sites in the structure's order.", "Our tests had no ²H, and no ¹⁴N in a molecule. Where water or a CH₃, NH₃ or NH₄ group turns, a measured coupling is an average, and can be far smaller.", "The remaining notes are on the crystal's structure and ground state.", "In a crystal of molecules, the gap in r²SCAN+rVV10 was typically 35 to 45% narrower than by G₀W₀ in our tests."], "caution": "Some of these results are doubtful; see the notes after them.", "values": {"sites": {"C1": {"Vzz_1e21_V_per_m2": 2.36, "asymmetry": 0.56}, "C2": {"Vzz_1e21_V_per_m2": 2.58, "asymmetry": 0.97}, "H1": {"Vzz_1e21_V_per_m2": 3.02, "asymmetry": 0.27, "isotope": "2H", "quadrupole_coupling_size_MHz": 0.209, "highest_NQR_line_MHz": 0.171}, "H2": {"Vzz_1e21_V_per_m2": 3.48, "asymmetry": 0.17, "isotope": "2H", "quadrupole_coupling_size_MHz": 0.241, "highest_NQR_line_MHz": 0.191}, "H3": {"Vzz_1e21_V_per_m2": 3.19, "asymmetry": 0.19, "isotope": "2H", "quadrupole_coupling_size_MHz": 0.221, "highest_NQR_line_MHz": 0.176}, "H4": {"Vzz_1e21_V_per_m2": 3.34, "asymmetry": 0.19, "isotope": "2H", "quadrupole_coupling_size_MHz": 0.231, "highest_NQR_line_MHz": 0.184}, "H5": {"Vzz_1e21_V_per_m2": 3.36, "asymmetry": 0.18, "isotope": "2H", "quadrupole_coupling_size_MHz": 0.232, "highest_NQR_line_MHz": 0.185}, "H6": {"Vzz_1e21_V_per_m2": 3.06, "asymmetry": 0.21, "isotope": "2H", "quadrupole_coupling_size_MHz": 0.212, "highest_NQR_line_MHz": 0.17}, "H7": {"Vzz_1e21_V_per_m2": 3.2, "asymmetry": 0.17, "isotope": "2H", "quadrupole_coupling_size_MHz": 0.221, "highest_NQR_line_MHz": 0.175}, "N1": {"Vzz_1e21_V_per_m2": -7.47, "asymmetry": 0.43, "isotope": "14N", "quadrupole_coupling_size_MHz": 3.69, "highest_NQR_line_MHz": 3.17}, "N2": {"Vzz_1e21_V_per_m2": -8.43, "asymmetry": 0.36, "isotope": "14N", "quadrupole_coupling_size_MHz": 4.17, "highest_NQR_line_MHz": 3.5}, "N3": {"Vzz_1e21_V_per_m2": -7.46, "asymmetry": 0.42, "isotope": "14N", "quadrupole_coupling_size_MHz": 3.69, "highest_NQR_line_MHz": 3.15}, "N4": {"Vzz_1e21_V_per_m2": -6.29, "asymmetry": 0.42, "isotope": "14N", "quadrupole_coupling_size_MHz": 3.11, "highest_NQR_line_MHz": 2.66}, "S": {"Vzz_1e21_V_per_m2": 21.1, "asymmetry": 0.6, "isotope": "33S", "quadrupole_coupling_size_MHz": 35.5, "highest_NQR_line_MHz": 18.8}, "Br": {"Vzz_1e21_V_per_m2": -5.93, "asymmetry": 0.24, "Vzz_axis": "at 87° to the line to its nearest atom, an H", "isotope": "79Br", "quadrupole_coupling_size_MHz": 44.2, "highest_NQR_line_MHz": 22.3}}}, "structure": {"cell": {"a": 4.656, "b": 7.744, "c": 9.314, "alpha": 93.19, "beta": 91.52, "gamma": 103.93}, "sites": [["C", "2i", 0.0501, 0.1399, 0.2369], ["C", "2i", 0.2211, 0.6463, 0.6583], ["H", "2i", 0.058, 0.3871, 0.1754], ["H", "2i", 0.0061, 0.8923, 0.3036], ["H", "2i", 0.1935, 0.9731, 0.6017], ["H", "2i", 0.2293, 0.4473, 0.7929], ["H", "2i", 0.3207, 0.219, 0.0692], ["H", "2i", 0.2824, 0.0001, 0.1175], ["H", "2i", 0.432, 0.4464, 0.6378], ["N", "2i", 0.0642, 0.994, 0.6842], ["N", "2i", 0.023, 0.7001, 0.7482], ["N", "2i", 0.2397, 0.1226, 0.1373], ["N", "2i", 0.3092, 0.5076, 0.703], ["S", "2i", 0.3385, 0.7412, 0.5052], ["Br", "2i", 0.2758, 0.6993, 0.1033]], "relaxed_in": "r²SCAN+rVV10", "starting_structure": "a measured one from the Crystallography Open Database"}, "ground_state": {"method": "r²SCAN+rVV10", "program": "dft", "energy_above_hull_meV_per_atom": 52, "magnetic_order": "none"}, "notes_on_the_results": {"notes": ["By Löwdin's projections, Br's p orbital along the axis of Vzz holds 1.95 electrons, and the two across it 1.88 each on average. These counts move charge from anions to cations, so they compare only between sites with like neighbours, and to about 0.03 electron. In our tests an imbalance of under 0.2 electron followed the gradient poorly.", "Where the asymmetry is near 1, Vzz's sign and axis say little.", "The remaining notes are on the crystal's structure and ground state.", "Its volume ends 6% smaller and its cell's a ends 6% shorter than in the measured structure from which it began. The calculation leaves out thermal and zero-point expansion."]}, "run_times": {"this_property": ["r²SCAN+rVV10 single point with electric field gradients (30 atoms, 120 k-points): 15 s on 16 vCPUs (Intel Xeon).", "r²SCAN+rVV10 single point (30 atoms, 120 k-points): 15 s on 16 vCPUs (AMD EPYC).", "Together these used 8.0 vCPU-minutes."]}}